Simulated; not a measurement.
{"formula": "Sr6PtAg2N", "space_group": "P2_1/c", "property": "orbital make-up of the electronic states", "method": {"name": "r²SCAN, with Löwdin's projections of the states", "program": "our DFT code", "known_error": "In our tests on 61 crystals, our DFT code and VASP agreed within 0.05 eV on a centre and 1 point on a share nine times in ten, but another choice of orbitals often changes a share by 10 to 60% of itself, and typically moves a centre by 0.1 eV, or by 0.3 for an early metal's d and 0.7 for a metal's p."}, "notes": ["Our DFT code projects the states on free atoms' orbitals, made orthogonal by Löwdin's method, and our own script averages over energy, so counts and shares are approximate.", "A shell's centre is the mean energy of the middle 80% of its filled states, over all its element's atoms, and its marks are the means around their 10% and 90% points. Its count includes its share of the bonds, so a formally empty shell has one too.", "What a shell has below the lowest energy that is counted, as in the 2s bands of N, O and F, is left out, so its count can be short.", "Energies are from the Fermi level, and states are counted down to −12 eV. A shell may have gaps between its marks, so its centre is a mean and needn't be a level. Weight in a distant band can pull a mark far out, and the centre too.", "Densities of states are of both spins, and are converged to about 5%, except beside narrow peaks and in dips. Those at the Fermi level are averaged over about 0.1 eV, so beside a steep edge they take in its tail.", "The rest of the states lies in shells that aren't named, such as most elements' outer s, or in no orbital, as between the atoms. Most metals' empty p shells aren't projected on, so their neighbours' counts and shares take in part of that weight.", "The empty d shell of Sr is projected on for the shares, and not for the counts.", "The d shell of Sr is wide enough to take in part of the neighbours' states, so its weight at the Fermi level can be too high.", "These states are calculated without spin–orbit coupling, which would split Pt 5d."], "structure": {"cell": {"a": 7.383, "b": 7.954, "c": 13.002, "beta": 123.9}, "sites": [["Sr", "4e", 0.16, 0.1795, 0.4521], ["Sr", "4e", 0.2759, 0.7125, 0.4497], ["Sr", "4e", 0.3678, 0.0238, 0.2665], ["Pt", "2a", 0, 0, 0], ["Ag", "4e", 0.2139, 0.0826, 0.7483], ["N", "2d", 0.5, 0, 0.5]], "relaxed_in": "r²SCAN", "starting_structure": "a calculated one from the Alexandria database"}, "values": {"filled_shells": {"Pt 5d": {"electrons_per_atom": 9.6, "centre_eV": -2.72, "lower_mark_eV": -2.9, "upper_mark_eV": -2.4}, "Ag 4d": {"electrons_per_atom": 9.9, "centre_eV": -4.79, "lower_mark_eV": -4.9, "upper_mark_eV": -4.7}, "N 2p": {"electrons_per_atom": 4.9, "centre_eV": -1.79, "lower_mark_eV": -2.4, "upper_mark_eV": -1.0}}, "states_at_the_fermi_level_per_eV_per_atom": 0.65, "mean_states_per_eV_per_atom_in_ranges_from_the_fermi_level": {"−1.5 to 0 eV": 0.33, "−0.3 to 0 eV": 0.73, "0 to 0.3 eV": 0.44, "0 to 1.5 eV": 0.57}, "shares_at_the_fermi_level_percent": {"Sr 4d": 58, "N 2p": 5, "Pt 5d": 1, "Ag 4d": 1, "the rest": 35}, "states_at_the_fermi_level_per_eV_per_atom_of_its_element": {"Sr 4d": 0.62, "Pt 5d": 0.066, "Ag 4d": 0.021, "N 2p": 0.35}}, "ground_state": {"method": "r²SCAN", "program": "our DFT code", "energy_above_hull_meV_per_atom": 76, "magnetic_order": "none"}, "notes_on_the_results": {"notes": ["Within 1.5 eV of the Fermi level the density of states, per eV and atom and averaged over about 0.1 eV, is highest (0.89) at +1.00 eV. Unaveraged, it is under 0.002, as in a gap or a very light band, from about −1.47 to −1.12 eV."]}, "run_times": {"this_property": ["Our DFT code, r²SCAN single point with density of states, 2 runs (20 atoms, 100 k-points, 486-point k-mesh for the density of states): 1.8 to 3.3 min each on 16 vCPUs (Intel Xeon).", "Of these, the runs added for the analysis of the shells (methods run: r²SCAN) used 28 vCPU-minutes.", "Of these, the runs added for the analysis of the Fermi level (methods run: r²SCAN) used 52 vCPU-minutes.", "A calculation may also rest on runs that weren't added for it."]}}